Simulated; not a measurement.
{"title": "Solution and diffusion of F in amorphous Ta₅₀C₂₅N₂₅", "host": "amorphous Ta₅₀C₂₅N₂₅", "guest": "F", "method": "Plane-wave PAW DFT in VASP 6.6.1, as means over periodic cells of 100 to 120 atoms that learned potentials quenched. The learned potential PET-MAD-S 1.6 mapped the guest's sites and hops. r²SCAN chose among them, and relaxed the lowest site and the highest saddle. PBEsol and RPBE are single points on those structures, scaled to their own volumes of the host, and may themselves prefer others. The searches, relaxations and vibrations used 400 eV, the k-point (¼, ¼, ¼), Gaussian smearing of 0.15 eV and, for most elements, cheaper PAW files. The final single points used 500 eV, a shifted 2×2×2 mesh and smearing of 0.1 eV, extrapolated to none, with the files C_GW_new, N_GW_new, F_GW_new, Ta_pv. Atoms were moved without spin. r²SCAN's final run was repeated from starting moments for the glass alone, and for another structure if that or a rough test of its own gained over 0.01 eV. The lower counts, and the other methods have no spin. r²SCAN favours moments, so a few μB in a cell needn't mean that the real glass is magnetic. The potential's own forces on the glass alone were subtracted from it, and we added weak springs against the glass's rearrangements, which it puts too low. Sites and tops were ranked by DFT's single points, less the potential's estimate of their further relaxation, and it also chose the steps of DFT's relaxations. The highest saddle was converged on DFT's forces, has a negative curvature along its mode, and was relaxed to both sides. The energies of the other sites and tops are r²SCAN's single points at structures that the potential relaxed, and so are too high, and can lie over the converged saddle. The chain's neighbours and jumps are all the potential's, and its sample of places is spread evenly over the potential's ranking.", "lab_check": "This sort of case hasn't been checked against measurements. For H in metallic glasses, the same calculation mostly gave barriers that were too high, by 30 to 80%, and too low a D.", "known_errors": "Six cells with H, O or F were repeated in r²SCAN in four ways: on a 3×3×3 mesh, at 600 eV with more exact PAW files, relaxed on the final settings, and in a second program (our DFT code). The activation energy of diffusion moved by at most 0.08 eV or 6%, and the solution energy by at most 0.03 eV or 14% for H, and 0.11 eV or 3% for O and F. The search can err by more. A harder map, from another seed, changed neither energy in three cells with H. In six with O or F it left the solution energy alone, and changed the activation energy by −7 to +3%, or once by −13% through a fall of the glass's own. In three with Cl it moved the solution energy by −0.9 to +0.2 eV (up to 70%), and the activation energy by −8 to +39%. Relaxing four more sites in DFT gave a lower total energy in 2 of 12 cells with O or F, by 8 and 24% of the activation energy, perhaps through falls of the glass's own. No other guest had these tests. They came before a further search, with the guest in each host atom's place, which a cell names if it had it. Between the cells of one glass, the activation energy of diffusion has a standard deviation of about 15%. The solution energy's is 0.06 eV for H in alloys and 0.2 eV in nitrides and carbides (of a typical 0.4 eV), 0.2 to 0.3 eV for N, O and F (about 10%), 0.3 to 0.4 eV for B, C and Cl (35 to 50%), and 0.2, 0.45 and 0.7 eV for He, S and Ar (about 20%). Br's is 0.7 eV, as large as its typical value. A smaller difference between two hosts may be chance.", "the_host": {"cells": "3 periodic cells with no surface, chosen from four or five for a low energy and no strong Bragg peak, though so small a cell can be partly ordered or demixed. Learned potentials quenched them from the melt (NEP89, under 1 GPa, at about 800 K/ps; PET-MAD-S 1.6 at about 400 K/ps), with springs to keep hot anions from pairing. The learned PET-MAD-S 1.6 annealed each briefly and kept whichever of 370 or more local disturbances, swaps of unlike atoms among them, lowered it, and r²SCAN relaxed it to about zero stress, in our DFT code, which also gave its density and modulus. Such a glass can still settle further, and a deposited film can be more porous, less pure or crystalline.", "atoms_in_a_cell": {"C": 28, "N": 28, "Ta": 56}, "density_g_cm3": 13.26, "rough_bulk_modulus_GPa": 240.0}, "definitions": "The guest is one added, neutral atom in a cell of fixed size. No atom is taken out, so a slow reaction with the film could end lower. Its solution energy is that of the lowest site found, over the glass and one atom's share of F₂ gas, in the same method. The activation energy of permeation is that of the highest saddle on the lowest chain of hops found that repeats without end, in whichever direction is easiest, from the same zero, and can be negative. That of diffusion is the difference of the two. Both are for a dilute guest that has found the lowest site, with no pores, surfaces or other guests, and none of the three includes vibrations. A chain restores the glass once in each period, so any easier way that leaves it changed, as by trading places with its atoms, is missed. Sites at which the potential shows that the glass has had a fall of its own aren't used. Where DFT still finds that the glass's moves at the site or the saddle lower it without the guest, that energy counts from the lower glass. The guest's own damage can hide such a fall, and none is taken out of the total energies of the chain and the other places. Vibrations are the guest's own, harmonic, with the host held, and at the saddle the two highest count. All three can be real there, since the unstable mode also moves the host. A zero-point term is to be added to its energy. D can be off by several orders of magnitude, and by most when cold. It's the chain's mean squared jump times the quantum harmonic rate from the lowest site over the highest saddle, with no tunnelling, no other sites filled and no other saddles. Its mean over the cells is geometric. A partial volume comes from the rise in pressure and the host's rough bulk modulus, and so does the estimated change at a relaxed volume, which isn't included in any value. Neighbours are at most 15% farther than the nearest atom, or 28% once each distance is divided by the sum of the two covalent radii. atoms_near gives the x, y and z from the guest, in Å, of the atoms within 3.4 Å. Charges are Bader's.", "means_over_the_cells": {"solution_energy_eV": {"r²SCAN": -3.9, "PBEsol": -3.58, "RPBE": -3.22}, "activation_energy_of_permeation_eV": {"r²SCAN": -1.14, "PBEsol": -0.75, "RPBE": -0.48}, "activation_energy_of_diffusion_eV": {"r²SCAN": 2.76, "PBEsol": 2.83, "RPBE": 2.74}, "zero-point_terms_eV": {"r²SCAN": {"solution_energy": 0.03, "activation_energy_of_permeation": 0.03, "activation_energy_of_diffusion": 0.0}}, "log10_of_D_in_m²_per_s": {"25 °C": {"r²SCAN": -53.6, "PBEsol": -54.8, "RPBE": -53.3, "spread": 1.5}, "100 °C": {"r²SCAN": -44.2, "PBEsol": -45.2, "RPBE": -44.0, "spread": 1.2}, "400 °C": {"r²SCAN": -27.6, "PBEsol": -28.1, "RPBE": -27.5, "spread": 0.6}}, "log10_of_the_ideal_gas's_pressure_in_bar_that_half_fills_the_lowest_site": {"25 °C": {"r²SCAN": -122.5, "PBEsol": -111.9, "RPBE": -99.8, "spread": 22.7}, "100 °C": {"r²SCAN": -96.1, "PBEsol": -87.7, "RPBE": -78.0, "spread": 18.2}, "400 °C": {"r²SCAN": -49.6, "PBEsol": -44.9, "RPBE": -39.5, "spread": 10.1}}}, "methods_agree_on_the_sign_of": {"solution_energy": true, "activation_energy_of_permeation": true}, "methods'_spread_as_a_%_of_the_activation_energy_of_diffusion": 3, "by_cell": {"cell 1": {"search": "On the potential, 220 starts, 100 shakes of the lower sites and 379 rough paths gave sites at 67 places over 1 Å apart, and 37 saddles. No saddles were found to join 13 of the paths that were refined, which count by their highest points. In its further search for the lowest site, 1429 starts had the guest in a host atom's place, and that atom in a hole beside it.", "solution_energy_eV": {"r²SCAN": -4.02, "PBEsol": -4.0, "RPBE": -3.54}, "activation_energy_of_permeation_eV": {"PBEsol": -0.55, "RPBE": -0.42}, "activation_energy_of_diffusion_eV": {"r²SCAN": 3.01, "PBEsol": 3.45, "RPBE": 3.12}, "r²SCAN": {"lowest_site": {"neighbours_Å": "Ta 2.12, Ta 2.16, Ta 2.52", "charge_e": -0.79, "cell's_moment_μB": {"with_the_guest": 0.0, "glass_alone": 0.0}, "wavenumbers_per_cm": "218, 331, 412", "partial_volume_Å³": 9.7, "estimated_change_at_a_relaxed_volume_eV": -0.11, "host's_largest_move_Å": "Ta 2.08", "without_the_guest": "the glass relaxes to another state, at +0.23 eV on the searches' settings", "atoms_near": "Ta 0.97 1.85 -0.36; Ta -1.88 -0.29 -1.02; Ta 1.05 -1.02 -2.06; N 1.37 -2.19 -0.52; N -0.60 0.08 -2.63; N -1.66 -2.19 -0.31; N -2.64 0.37 0.72; N 2.09 0.71 -1.80; N 2.57 1.14 1.07; N 0.15 2.67 1.40; C -0.70 2.74 -1.30; Ta -1.90 2.32 0.91; N 1.13 -1.73 2.61"}, "highest_saddle": {"neighbours_Å": "Ta 2.10, Ta 2.16, N 2.23, N 2.25, Ta 2.40, Ta 2.57", "charge_e": -0.81, "cell's_moment_μB": {"with_the_guest": 0.0, "glass_alone": 0.0}, "wavenumbers_per_cm": "116i, 449, 513", "partial_volume_Å³": 12.9, "estimated_change_at_a_relaxed_volume_eV": -0.17, "host's_largest_move_Å": "N 0.53", "without_the_guest": "the glass relaxes back", "atoms_near": "Ta 2.06 -0.32 -0.27; Ta -1.50 1.46 -0.54; N -0.39 0.65 -2.10; N -1.28 -0.48 1.78; Ta 0.09 -2.02 1.30; C 1.55 -0.58 1.93; N 1.24 -2.20 -0.45; Ta 0.51 1.29 2.16; N -2.59 -0.17 -0.68; Ta -1.35 -1.30 -2.06; N -0.50 2.63 0.84; N -1.45 -2.62 -0.38"}, "total_energies_over_the_lowest_site's_on_the_searches'_settings_eV": {"an_even_sample_of_the_places": [["3 Ta"], ["1 N, 3 Ta", 1.84], ["2 N, 3 Ta", 1.96], ["1 N, 2 Ta", 2.06], ["1 C, 1 N, 4 Ta", 3.05], ["1 C, 1 N, 4 Ta", 3.08], ["3 Ta", 3.15], ["1 C, 1 N, 3 Ta", 3.37], ["1 N, 5 Ta", 3.87], ["5 Ta", 6.11]], "one_period_of_the_chain": [{"from": "1 N, 4 Ta", "site_eV": 2.1, "jump_Å": 2.4, "through": "2 N, 4 Ta", "converged_saddle_eV": 3.12}, {"from": "4 N, 4 Ta", "site_eV": 2.88, "jump_Å": 0.6, "saddle": "none on the potential"}, {"from": "2 N, 3 Ta", "site_eV": 2.48, "jump_Å": 0.2, "through": "2 N, 4 Ta", "top_eV": 2.69}, {"from": "2 N, 3 Ta", "site_eV": 2.01, "jump_Å": 1.0, "through": "1 N, 3 Ta", "top_eV": 2.27}, {"from": "2 N, 3 Ta", "site_eV": 2.35, "jump_Å": 1.1, "through": "2 N, 4 Ta", "top_eV": 2.96}, {"from": "3 Ta", "site_eV": 2.83, "jump_Å": 0.7, "through": "3 Ta", "rough_path's_top_eV": 2.82}, {"from": "2 N, 4 Ta", "site_eV": 1.49, "jump_Å": 2.6, "through": "3 Ta", "top_eV": 2.6}, {"from": "3 Ta", "site_eV": 1.6, "jump_Å": 0.1, "through": "3 Ta", "top_eV": 1.41}, {"from": "3 Ta", "site_eV": 1.16, "jump_Å": 0.7, "through": "3 Ta", "top_eV": 1.69}, {"from": "3 Ta", "site_eV": 1.68, "jump_Å": 2.7, "through": "2 Ta", "rough_path's_top_eV": 2.31}, {"from": "2 N, 3 Ta", "site_eV": 1.89, "jump_Å": 1.8, "through": "1 Ta", "rough_path's_top_eV": 2.34}, {"from": "1 C, 2 N, 4 Ta", "site_eV": 2.02, "jump_Å": 1.4, "through": "2 N, 4 Ta", "top_eV": 2.3}, {"from": "2 N, 5 Ta", "site_eV": 2.41, "jump_Å": 1.9, "through": "2 N, 5 Ta", "top_eV": 3.17}, {"from": "3 Ta", "site_eV": 2.07, "jump_Å": 1.0, "through": "1 N, 3 Ta", "top_eV": 3.26}, {"from": "1 N, 3 Ta", "site_eV": 3.15, "jump_Å": 2.8, "through": "1 N, 3 Ta", "rough_path's_top_eV": 3.26}, {"from": "1 C, 4 Ta", "site_eV": 1.84, "jump_Å": 1.5, "through": "3 Ta", "top_eV": 2.1}, {"from": "2 C, 3 Ta", "site_eV": 1.98, "jump_Å": 0.8, "through": "1 C, 1 N, 4 Ta", "top_eV": 1.92}, {"from": "1 C, 1 N, 3 Ta", "site_eV": 1.83, "jump_Å": 2.5, "through": "1 C, 2 N, 3 Ta", "top_eV": 2.92}]}}}, "cell 2": {"search": "On the potential, 220 starts, 100 shakes of the lower sites and 374 rough paths gave sites at 72 places over 1 Å apart, and 48 saddles. No saddles were found to join 22 of the paths that were refined, which count by their highest points. Of its 137 minima, 7 weren't used, as the glass there had made a move that, on the potential, also lowers it without the guest. In its further search for the lowest site, 1419 starts had the guest in a host atom's place, and that atom in a hole beside it.", "solution_energy_eV": {"r²SCAN": -3.76, "PBEsol": -3.2, "RPBE": -2.98}, "activation_energy_of_permeation_eV": {"r²SCAN": -1.1, "PBEsol": -0.48, "RPBE": -0.34}, "activation_energy_of_diffusion_eV": {"r²SCAN": 2.66, "PBEsol": 2.72, "RPBE": 2.64}, "r²SCAN": {"lowest_site": {"neighbours_Å": "Ta 2.08, Ta 2.14, Ta 2.50, Ta 2.65", "charge_e": -0.82, "cell's_moment_μB": {"with_the_guest": 0.0, "glass_alone": 0.0}, "wavenumbers_per_cm": "203, 306, 482", "partial_volume_Å³": 8.9, "estimated_change_at_a_relaxed_volume_eV": -0.03, "host's_largest_move_Å": "N 0.52", "without_the_guest": "the glass relaxes back", "atoms_near": "Ta 0.13 -2.01 -0.52; Ta 0.53 2.05 -0.25; N 2.23 0.81 0.32; Ta 1.21 0.48 2.14; C -2.02 -0.63 1.34; Ta -2.44 1.00 -0.25; C -1.45 0.44 -2.23; N -1.18 2.25 1.07; C -2.34 -0.63 -1.79; C 1.30 -1.68 -2.18; C 1.17 2.09 -2.17; Ta 0.60 0.14 -3.23; Ta -0.84 -1.74 2.76"}, "highest_saddle": {"neighbours_Å": "Ta 2.03, Ta 2.11, Ta 2.18", "charge_e": -0.82, "cell's_moment_μB": {"with_the_guest": 0.0, "glass_alone": 0.0}, "wavenumbers_per_cm": "227, 349, 596", "partial_volume_Å³": 9.7, "estimated_change_at_a_relaxed_volume_eV": -0.04, "host's_largest_move_Å": "N 1.15", "without_the_guest": "the glass relaxes back", "atoms_near": "Ta -1.84 0.06 -0.88; Ta 1.39 -0.06 1.59; Ta 1.69 0.05 -1.38; N 1.64 1.67 0.17; C 0.10 -2.20 1.21; N -2.06 0.89 1.26; C -0.23 0.17 -2.57; Ta -1.63 -1.11 1.74; C 2.38 -1.33 0.08; C 0.41 -1.27 -2.54; Ta -0.31 -2.75 -0.91; Ta 0.36 2.57 -1.57; C -1.83 2.21 -1.49; C -2.07 -1.85 -1.78; Ta 0.59 2.98 1.40"}, "total_energies_over_the_lowest_site's_on_the_searches'_settings_eV": {"an_even_sample_of_the_places": [["1 N, 5 Ta", 0.57], ["4 Ta", 1.37], ["3 Ta", 1.21], ["1 N, 3 Ta", 1.69], ["4 Ta", 2.28], ["1 C, 1 N, 4 Ta", 2.78], ["2 C, 3 Ta", 3.1], ["1 C, 3 Ta", 3.05], ["4 Ta", 3.57], ["1 N, 5 Ta", 4.3]], "one_period_of_the_chain": [{"from": "1 N, 5 Ta", "site_eV": 2.32, "jump_Å": 2.2, "through": "1 N, 3 Ta", "converged_saddle_eV": 2.65}, {"from": "5 Ta", "site_eV": 2.52, "jump_Å": 0.8, "through": "5 Ta", "top_eV": 2.28}, {"from": "4 Ta", "site_eV": 2.28, "jump_Å": 2.3, "through": "1 C, 4 Ta", "converged_saddle_eV": 2.42}, {"from": "1 C, 1 N, 5 Ta", "site_eV": 1.92, "jump_Å": 0.2, "through": "1 C, 5 Ta", "top_eV": 2.3}, {"from": "1 C, 1 N, 5 Ta", "site_eV": 1.12, "jump_Å": 0.2, "through": "1 C, 1 N, 5 Ta", "top_eV": 1.3}, {"from": "5 Ta", "site_eV": 1.19, "jump_Å": 2.7, "through": "4 Ta", "rough_path's_top_eV": 1.74}, {"from": "3 Ta", "site_eV": 1.83, "jump_Å": 0.9, "through": "3 Ta", "top_eV": 1.72}, {"from": "4 Ta", "site_eV": 1.27, "jump_Å": 0.1, "through": "4 Ta", "top_eV": 1.28}, {"from": "4 Ta", "site_eV": 0.63, "jump_Å": 2.7, "through": "2 C, 3 Ta", "top_eV": 1.56}, {"from": "2 Ta", "site_eV": 1.28, "jump_Å": 0.8, "through": "2 Ta", "top_eV": 1.33}, {"from": "1 C, 3 Ta", "site_eV": 1.36, "jump_Å": 0.1, "through": "1 C, 3 Ta", "top_eV": 1.3}, {"from": "1 C, 3 Ta", "site_eV": 1.16, "jump_Å": 3.0, "through": "1 Ta", "converged_saddle_eV": 2.05}, {"from": "1 N, 4 Ta", "site_eV": 1.93, "jump_Å": 1.3, "through": "3 Ta", "top_eV": 2.61}, {"from": "3 Ta", "site_eV": 2.41, "jump_Å": 1.7, "through": "2 Ta", "top_eV": 2.47}]}}}, "cell 3": {"search": "On the potential, 220 starts, 100 shakes of the lower sites and 695 rough paths gave sites at 88 places over 1 Å apart, and 64 saddles. No saddles were found to join 21 of the paths that were refined, which count by their highest points. In its further search for the lowest site, 1454 starts had the guest in a host atom's place, and that atom in a hole beside it.", "solution_energy_eV": {"r²SCAN": -3.9, "PBEsol": -3.54, "RPBE": -3.14}, "activation_energy_of_permeation_eV": {"PBEsol": -1.23, "RPBE": -0.68}, "activation_energy_of_diffusion_eV": {"r²SCAN": 2.6, "PBEsol": 2.32, "RPBE": 2.46}, "r²SCAN": {"lowest_site": {"neighbours_Å": "Ta 2.24, Ta 2.25, Ta 2.27, Ta 2.52, N 2.57", "charge_e": -0.83, "cell's_moment_μB": {"with_the_guest": 0.0, "glass_alone": 0.0}, "wavenumbers_per_cm": "266, 310, 315", "partial_volume_Å³": 4.1, "estimated_change_at_a_relaxed_volume_eV": -0.01, "host's_largest_move_Å": "N 2.46", "without_the_guest": "the glass relaxes to another state, at -0.40 eV on the searches' settings", "atoms_near": "Ta 0.94 -1.87 -0.81; Ta 1.28 1.82 -0.30; Ta 0.86 -0.33 2.07; Ta -2.33 -0.86 -0.41; N 1.73 0.08 -1.90; N 2.26 -1.23 0.69; C -2.41 0.84 1.34; C -1.05 -2.51 -1.04; N -0.32 2.44 -1.56; N -1.62 -0.04 -2.43; Ta 0.17 0.99 -3.16; Ta -0.60 2.26 2.36"}, "highest_saddle": {"neighbours_Å": "Ta 2.10, Ta 2.19, Ta 2.24, C 2.36, Ta 2.40, Ta 2.57", "charge_e": -0.84, "cell's_moment_μB": {"with_the_guest": 0.0, "glass_alone": 0.0}, "wavenumbers_per_cm": "21, 370, 511", "partial_volume_Å³": 6.2, "estimated_change_at_a_relaxed_volume_eV": -0.06, "host's_largest_move_Å": "Ta 0.36", "without_the_guest": "the glass relaxes back"}, "total_energies_over_the_lowest_site's_on_the_searches'_settings_eV": {"an_even_sample_of_the_places": [["1 N, 3 Ta", 1.3], ["3 Ta", 1.81], ["4 Ta", 1.81], ["1 N, 4 Ta", 2.15], ["2 N, 3 Ta", 2.06], ["1 C, 1 N, 3 Ta", 2.41], ["1 N, 4 Ta", 3.62], ["1 N, 4 Ta", 3.48], ["1 C, 3 Ta", 4.36], ["1 C, 1 N, 5 Ta", 4.84]], "one_period_of_the_chain": [{"from": "1 C, 4 Ta", "site_eV": 3.08, "jump_Å": 2.8, "through": "1 C, 5 Ta", "converged_saddle_eV": 2.94}, {"from": "3 Ta", "site_eV": 1.06, "jump_Å": 0.0, "through": "3 Ta", "top_eV": 1.33}, {"from": "3 Ta", "site_eV": 1.16, "jump_Å": 1.4, "through": "3 Ta", "top_eV": 1.56}, {"from": "2 N, 3 Ta", "site_eV": 1.52, "jump_Å": 2.9, "through": "4 N, 4 Ta", "rough_path's_top_eV": 2.35}, {"from": "2 N, 4 Ta", "site_eV": 1.27, "jump_Å": 0.0, "through": "2 N, 4 Ta", "top_eV": 1.44}, {"from": "2 N, 3 Ta", "site_eV": 1.21, "jump_Å": 1.0, "through": "1 N, 4 Ta", "top_eV": 1.53}, {"from": "1 N, 3 Ta", "site_eV": 1.3, "jump_Å": 0.0, "through": "4 Ta", "top_eV": 2.99}, {"from": "1 N, 3 Ta", "site_eV": 1.74, "jump_Å": 0.0, "through": "1 N, 3 Ta", "top_eV": 2.06}, {"from": "3 Ta", "site_eV": 1.83, "jump_Å": 3.3, "through": "1 N, 5 Ta", "rough_path's_top_eV": 2.63}, {"from": "4 Ta", "site_eV": 2.58, "jump_Å": 2.1, "through": "1 C, 1 N, 3 Ta", "top_eV": 2.94}, {"from": "1 C, 4 Ta", "site_eV": 1.83, "jump_Å": 0.4, "through": "1 C, 4 Ta", "top_eV": 2.93}, {"from": "2 C, 4 Ta", "site_eV": 1.57, "jump_Å": 0.1, "through": "2 C, 4 Ta", "top_eV": 1.74}, {"from": "2 C, 4 Ta", "site_eV": 1.74, "jump_Å": 1.9, "through": "1 C, 4 Ta", "top_eV": 2.98}]}}}}, "doubts": ["Some of these results are doubtful; see the notes after them."], "notes_on_the_results": {"doubts": ["In cell 1, at the lowest site one of the host's Ta atoms has moved 2.1 Å, to another place. The search can miss lower sites of that sort, and the way to this one wasn't calculated.", "In cell 3, some or all of the glass's moves at the lowest site lead, without the guest, to a state 0.32 eV lower in r²SCAN. That energy counts from the lower glass, and the values that rest on it are unsure by as much.", "In cell 3, at the lowest site one of the host's N atoms has moved 2.5 Å, to another place. The search can miss lower sites of that sort, and the way to this one wasn't calculated."]}, "run_times": ["r²SCAN relaxation of the glass alone, in VASP, 3 runs (112 atoms): 256 to 296 s each on 16 vCPUs (AMD EPYC, Intel Xeon).", "a map of the guest's sites and hops on the learned potential PET-MAD-S 1.6, 3 runs (113 atoms): 3,104 to 10,372 s each on 32 vCPUs (AMD EPYC).", "r²SCAN single points, relaxations and vibrations at the guest's sites, in VASP, 5 runs (113 atoms): 358 to 2,653 s each on 32 vCPUs (AMD EPYC, Intel Xeon).", "final r²SCAN single point without spin, in VASP, 11 runs (112 to 113 atoms): 704 to 1,932 s each on 32 vCPUs (AMD EPYC, Intel Xeon).", "final r²SCAN single point with spin, in VASP, 3 runs (112 atoms): 1,582 to 1,816 s each on 32 vCPUs (AMD EPYC, Intel Xeon).", "r²SCAN single points with and without spin, in VASP, 8 runs (112 to 113 atoms): 356 to 674 s each on 16 vCPUs (AMD EPYC, Intel Xeon).", "final PBEsol single point without spin, in VASP, 11 runs (112 to 113 atoms): 310 to 576 s each on 32 vCPUs (AMD EPYC, Intel Xeon).", "final RPBE single point without spin, in VASP, 11 runs (112 to 113 atoms): 329 to 416 s each on 32 vCPUs (AMD EPYC, Intel Xeon).", "r²SCAN relaxation of the glass with its guest taken out, in VASP, 14 runs (112 atoms): 381 to 1,299 s each on 16 vCPUs (AMD EPYC, Intel Xeon).", "r²SCAN single points, saddles and vibrations along the guest's chains of hops, in VASP, 3 runs (113 atoms): 6,486 to 17,037 s each on 32 vCPUs (AMD EPYC).", "the guest in the host's atoms' places, on the learned potential PET-MAD-S 1.6, 3 runs (113 atoms): 1,680 to 2,164 s each on 32 vCPUs (AMD EPYC).", "r²SCAN single points of the guest's gas or crystal, in VASP (2 atoms): 250 s on 16 vCPUs (Intel Xeon).", "PBEsol single points of the guest's gas or crystal, in VASP (2 atoms): 228 s on 16 vCPUs (AMD EPYC).", "RPBE single points of the guest's gas or crystal, in VASP (2 atoms): 241 s on 16 vCPUs (AMD EPYC)."]}